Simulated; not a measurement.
{"formula": "BiGaTeO6", "space_group": "P312", "property": "lattice thermal conductivity", "of": {"temperature_K": 600}, "method": {"name": "the phonons' Boltzmann equation with three-phonon, four-phonon and isotope scattering, and wave-like tunnelling between branches, on forces from r²SCAN", "program": "The DFT code, phono3py 4.13 and FourPhonon 1.3, with our own scripts for the force constants", "known_error": "In our test of r²SCAN near 300 K on 44 crystals that are bonded in three dimensions, it lay typically 13% above single crystals' measured values and 50% above polycrystals', and one in ten was off by a factor of 2."}, "notes": ["The crystal is taken as perfectly ordered, and any mixing of its elements on one kind of site, as in a solid solution, would usually lower the conductivity, and greatly if their masses differ widely.", "The conductivity is a mean over directions, for the perfect lattice as it is at 0 K, whether or not that survives to this temperature.", "The force constants were fitted to the forces in 158 randomly displaced supercells, with Born charges found by perturbation theory with r²SCAN.", "The strongest bonds set the cubic forces' share, which says little of a loosely held atom.", "The carriers' medians are weighted by the heat that each mode carries, and that of the free path needn't be the product of the other two. These medians follow whichever modes still carry the heat, so more scattering can raise them.", "Branches are counted from the lowest at each wavevector.", "The phonons' mesh has 1,331 wavevectors, and a listed mode's share of the heat is that of all its equivalent wavevectors together. The modes nearest Γ also stand for the longer waves that the mesh misses, so their shares, and those of the lowest frequencies, depend on the mesh.", "Tunnelling between branches is in the conductivity, and is left out of the shares of the heat and of the medians.", "The grains' walls are taken to scatter every phonon. The values by axis within one grain have the bulk crystal's tunnelling.", "Wavevectors q are in the reciprocal axes of the conventional cell.", "The vibrations are calculated without spin–orbit coupling, which can shift them with such heavy atoms.", "The remaining notes are on the crystal's structure and ground state.", "With spin–orbit coupling a gap in r²SCAN is usually too narrow, so it needn't be nearer the real one than the gap without."], "values": {"conductivity_W_per_m_K": 2.9, "conductivity_by_axis_W_per_m_K": {"a": 3.1, "b": 3.1, "c": 2.5}, "isotopically_pure_conductivity_W_per_m_K": 2.9, "conductivity_in_100_nm_grains_W_per_m_K": 2.4, "conductivity_by_axis_within_one_100_nm_grain_W_per_m_K": {"a": 2.6, "b": 2.6, "c": 2.1}, "frequency_below_which_heat_is_carried_in_100_nm_grains_cm-1": {"50%": 78, "90%": 420}, "percent_of_heat_by_the_lowest_three_branches_in_100_nm_grains": 57, "lattice_thermal_diffusivity_mm2_per_s": 0.96, "isochoric_heat_capacity_MJ_per_m3_K": 2.98, "heat_carriers": {"median_free_path_nm": 8.9, "median_speed_km_per_s": 2.4, "median_lifetime_ps": 4.2, "percent_of_heat_capacity_that_carries_half_the_heat": 1.4}, "frequency_below_which_heat_is_carried_cm-1": {"50%": 66, "90%": 333}, "percent_of_heat_by_frequency_cm-1": {"0 to 100": 66, "100 to 200": 15, "200 to 300": 7, "300 to 400": 3, "400 to 500": 3, "500 to 600": 3, "over 600": 3}, "percent_of_heat_by_branch": {"1": 24, "2": 18, "3": 22, "4": 6, "5": 3, "6": 3, "7 to 27": 24}, "modes_that_carry_the_most_heat": [{"branch": 3, "at": "q = (1/11, 0, 0)", "equivalent_wavevectors": 6, "frequency_cm-1": 42, "speed_km_per_s": 5.9, "lifetime_ps": 14, "percent_of_heat": 6.0}, {"branch": 1, "at": "q = (1/11, 0, 1/11)", "equivalent_wavevectors": 12, "frequency_cm-1": 26, "speed_km_per_s": 3.2, "lifetime_ps": 28, "percent_of_heat": 5.7}, {"branch": 2, "at": "q = (1/11, 0, 1/11)", "equivalent_wavevectors": 12, "frequency_cm-1": 28, "speed_km_per_s": 3.4, "lifetime_ps": 15, "percent_of_heat": 3.6}, {"branch": 3, "at": "q = (1/11, 0, 1/11)", "equivalent_wavevectors": 12, "frequency_cm-1": 51, "speed_km_per_s": 5.4, "lifetime_ps": 5.8, "percent_of_heat": 3.5}, {"branch": 1, "at": "q = (1/11, 0, 0)", "equivalent_wavevectors": 6, "frequency_cm-1": 17, "speed_km_per_s": 2.4, "lifetime_ps": 41, "percent_of_heat": 3.0}, {"branch": 3, "at": "q = (0, 0, 1/11)", "equivalent_wavevectors": 2, "frequency_cm-1": 30, "speed_km_per_s": 4.9, "lifetime_ps": 23, "percent_of_heat": 2.2}, {"branch": 2, "at": "q = (1/11, 0, 0)", "equivalent_wavevectors": 6, "frequency_cm-1": 25, "speed_km_per_s": 3.5, "lifetime_ps": 14, "percent_of_heat": 2.0}, {"branch": 3, "at": "q = (1/11, 1/11, 0)", "equivalent_wavevectors": 6, "frequency_cm-1": 69, "speed_km_per_s": 5.1, "lifetime_ps": 5.9, "percent_of_heat": 1.4}], "heat_capacity_weighted_anharmonic_linewidth_percent_of_frequency": 3.7, "cubic_forces_at_classical_thermal_displacements_percent_of_harmonic": 18, "four_phonon_percent_of_heat_carrying_phonons_scattering": 14, "tunnelling_percent_of_conductivity": 15}, "structure": {"cell": {"a": 5.163, "c": 5.01}, "sites": [["Bi", "1a", 0, 0, 0], ["Ga", "1d", "1/3", "2/3", 0.5], ["Te", "1f", "2/3", "1/3", 0.5], ["O", "6l", 0.3741, 0.0073, 0.2854]], "relaxed_in": "r²SCAN", "starting_structure": "a calculated one from the Open Quantum Materials Database"}, "ground_state": {"method": "r²SCAN", "program": "dft", "energy_above_hull_meV_per_atom": 0, "magnetic_order": "none"}, "notes_on_the_results": {"notes": ["The conductivity would be 15% higher without four-phonon scattering, and 1% lower in the relaxation-time approximation.", "Our own correction for the longest sound waves, which phono3py's mesh samples poorly, gives 9% of the conductivity.", "Tunnelling isn't calculated again for the mean values without four-phonon scattering, with one isotope of each element and in grains, but is held at 0.44 W/(m K).", "By the fitted force constants, the lowest optical mode at Γ is 103 cm⁻¹, moving the atoms mostly perpendicular to c, with 58% of its kinetic energy on Bi, 16% on Te, 15% on O and 10% on Ga; and the lowest mode of the waves that double the cell, at L, is 49 cm⁻¹, moving the atoms mostly perpendicular to c, with 62% of its kinetic energy on Bi, 16% on Te, 12% on O and 10% on Ga.", "A separate calculation of its harmonic spectrum, by frozen waves, found no imaginary mode at its own wavevectors.", "The remaining notes are on the crystal's structure and ground state.", "Without spin–orbit coupling, a wide gap in r²SCAN of an oxide of Bi is typically within about 10% of the measured edge of absorption."]}, "run_times": {"this_property": ["Drawing of randomly displaced supercells: 2 s on 4 vCPUs (AMD EPYC).", "r²SCAN single point, 148 runs: from 9 s (27 atoms, 12 k-points) to 28 s (45 atoms, 2×2×2 k-mesh) on 4 vCPUs (AMD EPYC), summing to 42 min.", "r²SCAN single point, 14 runs (45 atoms, 12 k-points): 8 to 17 s each on 16 vCPUs (AMD EPYC), summing to 2.6 min.", "r²SCAN DFPT permittivity and Born charges with their ground state (9 atoms, 96 k-points, further k-points of its own for the field's response): 29 s on 4 vCPUs (AMD EPYC).", "phono3py and FourPhonon, phonon Boltzmann transport with three-phonon scattering and randomly sampled four-phonon processes, after a fit of force constants to given forces (9 atoms, 1,331 three-phonon q-points): 4.5 min on 16 vCPUs (AMD EPYC).", "Together these used 4.7 vCPU-hours."]}}